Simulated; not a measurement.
{"conductor": "Mo (bcc)", "boundary": "Σ11 (110) twist boundary", "disorientation_deg": 50.5, "series": ["The resistance of grain boundaries in Mo (bcc): twist on (110)", "The resistance of the Σ11 (110) twist boundary in cubic conductors"], "method": "Landauer transmission at zero bias between two semi-infinite perfect crystals, from plane-wave PAW DFT in our DFT code, in r²SCAN, PBEsol and LAK (the meta-GGA of Lebeda, Aschebrock and Kümmel), all on one structure. The junction's potential comes from a slab of 253 atoms, with about 15 Å or more of each crystal, k-points that span 38 Å or more, a Gaussian smearing of 0.1 eV and no search for lower electronic states. Each crystal's potential comes from a bulk run of its own. The plane waves fade out smoothly around 450 eV in r²SCAN, 300 eV in PBEsol and 570 eV in LAK. The conductance per area, G, is averaged over the electrons' energies at 300 K, with the atoms at rest, and is summed over 620 inequivalent k-points in r²SCAN, which the program refined. With G₁ and G₂ the perfect crystals' ballistic conductances, the specific resistance is 1/G − (1/G₁ + 1/G₂)/2, a formula that takes the arriving electrons' directions to be randomised. 1 fΩ m² is 10⁻¹⁵ Ω m². In r²SCAN, PBEsol and LAK we left out the program's second self-consistent run, at 300 K and on refined k-points.", "structure_found_by": "The clean boundary is flat, ordered and at 0 K. 1,308 trials on interatomic potentials, ranked by the learned potential PET-MAD, proposed its forms. r²SCAN relaxed the best in a periodic bicrystal, whose boundaries are about 15 Å apart, and this is the lowest that ended soundly, or the simplest that ties with it. It was then set between two perfect crystals at r²SCAN's lattice, which were held at the offset of that bicrystal's grains, and r²SCAN relaxed the 20 Å between them again, in a slab with about 7 Å or more of each.", "tests": "On 15 ordered grain boundaries in 11 conductors, 25 Å of each crystal in the slab changed the resistance by at most 0.5%. Relaxing a region about 10 Å thicker around each of those boundaries changed its resistance by at most 2%. As a second code, SIESTA with TBtrans repeated 200 of our smaller ordered boundaries in PBEsol, on the same structures and by the same formula. Of those, 95 had a guest, and 183 were drawn at random. It gave no result on 2 more. Our DFT code's whole resistance differed from SIESTA's by a median 1.3%, and by at most 20%.", "lab_check": "This method missed its lab check. As a share of what measured polycrystals show for each boundary crossed, which is itself uncertain by up to twofold, the median resistance of clean coincidence boundaries was about 90% in Al, 20% in Cu and 20% in Ni. Against less certain measurements it was about 50% in Au and 80% in Mo. Aluminium's coherent twin resisted 9 times as much as in its one measurement, in each of two programs. Earlier studies by this method missed too, as real boundaries in bulk metals resisted more than the calculated ones.", "results": {"r²SCAN": {"specific_resistance_fOhm_m2": 1.03, "conductance_per_fOhm_m2": 0.529, "perfect_crystal's_ballistic_conductance_per_fOhm_m2": 1.16, "percent_of_channels_reflected": 54.3, "percent_that_must_reflect_for_want_of_a_channel_at_the_same_wavevector_of_this_cell": 5.0, "program's_estimate_of_the_k_sum's_error_in_the_conductance_percent": 0.8}, "PBEsol": {"specific_resistance_fOhm_m2": 0.976, "conductance_per_fOhm_m2": 0.5522, "perfect_crystal's_ballistic_conductance_per_fOhm_m2": 1.2, "percent_of_channels_reflected": 53.9, "percent_that_must_reflect_for_want_of_a_channel_at_the_same_wavevector_of_this_cell": 5.0, "program's_estimate_of_the_k_sum's_error_in_the_conductance_percent": 0.8}, "LAK": {"specific_resistance_fOhm_m2": 1.09, "conductance_per_fOhm_m2": 0.5029, "perfect_crystal's_ballistic_conductance_per_fOhm_m2": 1.11, "percent_of_channels_reflected": 54.8, "percent_that_must_reflect_for_want_of_a_channel_at_the_same_wavevector_of_this_cell": 5.0, "program's_estimate_of_the_k_sum's_error_in_the_conductance_percent": 0.8}}, "range_across_methods_as_percent_of_their_mean": 11.1, "resistivity_that_one_such_boundary_across_a_line_every_10_nm_would_add_uOhm_cm": {"r²SCAN": 10.3, "PBEsol": 9.76, "LAK": 10.9}, "copper_calculated_likewise": {"boundary": "Σ5 (210)[001] symmetric tilt boundary", "specific_resistance_fOhm_m2": {"r²SCAN": 0.142, "PBEsol": 0.14, "LAK": 0.146}, "this_boundary's_over_that": {"r²SCAN": 7.3, "PBEsol": 7.0, "LAK": 7.5}}, "the_boundary": {"about": "In r²SCAN, for the clean boundary in the periodic bicrystal. A bond joins atoms within 3.8 Å. An atom is disturbed if its neighbours lie, as a root mean square, over a tenth of the shortest bond from their places in either grain.", "lattice_constants_A": [3.151, 3.151, 3.151], "energy_J_m2": 1.109, "excess_volume_A3_per_A2": 0.11, "repeat's_area_A2": 77.2, "the_boundary's_plane_is": "no mirror or glide plane", "disturbed_atoms_per_nm2": 25.9, "net_bonds_missing_per_nm2": 0.0, "shortest_distances_A": {"bicrystal": {"Mo–Mo": 2.58}, "bulk": {"Mo–Mo": 2.73}}}, "its_electrons": {"method": "r²SCAN", "percent_reflected_at_0.15_eV_below_the_Fermi_level_at_it_and_0.15_eV_above": [55, 54, 54], "least_and_most_Bader_charge_e": {"between_the_crystals": {"Mo": [-0.05, 0.04]}, "in_the_lower_crystal": {"Mo": 0.01}}}, "structure": {"repeat_in_the_plane_A": [[5.225, 0.0, 0.0], [0.0, 14.7784, 0.0]], "lower_crystal": {"fills_the_heights_below_A": 3.396, "vectors_A": [[0.475, -2.687, 0.0], [2.375, 1.3435, 0.0], [-1.425, 0.6717, 2.2279]], "atoms_A": [["Mo", 3.8, 8.061, 6.738]]}, "atoms_between_A": [["Mo", -0.002, 7.384, 4.513], ["Mo", 2.372, 8.727, 4.511], ["Mo", 4.748, 10.071, 4.51], ["Mo", 1.899, 11.417, 4.509], ["Mo", 4.274, 12.763, 4.506], ["Mo", 1.425, 14.109, 4.508], ["Mo", 3.801, 0.677, 4.509], ["Mo", 0.951, 2.021, 4.511], ["Mo", 3.326, 3.364, 4.513], ["Mo", 0.475, 4.704, 4.514], ["Mo", 2.849, 6.044, 4.514], ["Mo", 3.326, 10.738, 6.73], ["Mo", 0.951, 9.392, 6.736], ["Mo", 0.475, 12.087, 6.726], ["Mo", 2.847, 13.439, 6.725], ["Mo", 3.801, 8.051, 6.745], ["Mo", -0.004, 0.01, 6.729], ["Mo", 1.425, 6.711, 6.751], ["Mo", 2.371, 1.356, 6.735], ["Mo", 4.746, 2.698, 6.744], ["Mo", 4.273, 5.374, 6.754], ["Mo", 1.897, 4.037, 6.751], ["Mo", 1.901, 11.413, 8.939], ["Mo", 4.273, 12.763, 8.938], ["Mo", 1.42, 14.114, 8.939], ["Mo", 4.753, 10.064, 8.955], ["Mo", 3.792, 0.684, 8.954], ["Mo", 2.376, 8.715, 8.976], ["Mo", -0.001, 7.377, 8.984], ["Mo", 0.944, 2.033, 8.975], ["Mo", 3.322, 3.371, 8.984], ["Mo", 2.849, 6.042, 8.993], ["Mo", 0.472, 4.706, 8.992], ["Mo", 0.48, 12.102, 11.144], ["Mo", 2.84, 13.426, 11.144], ["Mo", 3.334, 10.756, 11.152], ["Mo", 5.21, -0.007, 11.152], ["Mo", 0.971, 9.405, 11.164], ["Mo", 2.349, 1.344, 11.163], ["Mo", 4.718, 2.695, 11.204], ["Mo", 3.826, 8.053, 11.206], ["Mo", 1.438, 6.709, 11.242], ["Mo", 1.881, 4.04, 11.241], ["Mo", 4.272, 5.374, 11.246], ["Mo", 3.803, 0.591, 13.339], ["Mo", 4.742, 10.158, 13.34], ["Mo", 1.875, 11.456, 13.365], ["Mo", 1.443, 14.072, 13.366], ["Mo", 4.271, 12.764, 13.391], ["Mo", 0.841, 1.959, 13.419], ["Mo", 2.481, 8.788, 13.421], ["Mo", 3.139, 3.332, 13.462], ["Mo", 0.179, 7.418, 13.463], ["Mo", 0.387, 4.678, 13.502], ["Mo", 2.928, 6.069, 13.503], ["Mo", 2.996, 13.459, 15.676], ["Mo", 0.313, 12.066, 15.677], ["Mo", 0.524, 0.027, 15.716], ["Mo", 2.781, 10.722, 15.717], ["Mo", 3.451, 1.399, 15.76], ["Mo", 5.076, 9.347, 15.762], ["Mo", 1.653, 5.374, 15.789], ["Mo", 4.479, 6.683, 15.813], ["Mo", 4.052, 4.066, 15.814], ["Mo", 1.187, 2.766, 15.838], ["Mo", 2.117, 7.982, 15.839], ["Mo", 1.653, 12.763, 17.934], ["Mo", 4.488, 14.097, 17.938], ["Mo", 4.042, 11.429, 17.938], ["Mo", 2.101, 0.663, 17.973], ["Mo", 1.204, 10.084, 17.975], ["Mo", 4.956, 2.014, 18.015], ["Mo", 3.573, 8.733, 18.016], ["Mo", 2.592, 3.365, 18.026], ["Mo", 0.712, 7.382, 18.026], ["Mo", 0.221, 4.711, 18.033], ["Mo", 3.083, 6.037, 18.033], ["Mo", 0.228, 12.095, 20.187], ["Mo", 3.076, 13.431, 20.187], ["Mo", 2.602, 10.76, 20.195], ["Mo", 0.702, -0.013, 20.195], ["Mo", 3.549, 1.324, 20.202], ["Mo", 4.979, 9.423, 20.202], ["Mo", 1.172, 2.674, 20.221], ["Mo", 2.131, 8.073, 20.222], ["Mo", 4.025, 4.023, 20.236], ["Mo", 4.504, 6.724, 20.236], ["Mo", 1.652, 5.373, 20.237], ["Mo", 0.225, 4.697, 22.451], ["Mo", 0.704, 7.399, 22.448], ["Mo", 1.178, 10.085, 22.438], ["Mo", 1.651, 12.763, 22.43], ["Mo", 2.124, 0.661, 22.438], ["Mo", 2.598, 3.348, 22.448], ["Mo", 3.078, 6.049, 22.451], ["Mo", 3.553, 8.744, 22.445], ["Mo", 4.028, 11.425, 22.432], ["Mo", 4.5, 14.1, 22.432], ["Mo", 4.974, 2.003, 22.445]], "upper_crystal": {"fills_the_heights_above_A": 23.557, "vectors_A": [[2.375, -1.3435, 0.0], [0.475, 2.687, 0.0], [-1.425, -0.6717, 2.2279]], "atoms_A": [["Mo", 1.651, 5.373, 20.215]]}}, "run_times": ["r²SCAN relaxation between two leads, in our DFT code (165 atoms): 461 s on 32 vCPUs (AMD EPYC).", "r²SCAN transmission in our DFT code (253 atoms): 6,545 s on 32 vCPUs (AMD EPYC).", "PBEsol transmission in our DFT code (253 atoms): 19,559 s on 32 vCPUs (Intel Xeon).", "LAK transmission in our DFT code, in which at least one calculation stopped for want of memory (253 atoms): 484 s on 32 vCPUs (AMD EPYC).", "LAK transmission in our DFT code (253 atoms): 690 s on one H100."]}